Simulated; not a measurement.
{"series": "Ions by the loss of NH3 from AlClₙ(NH3), in the gas", "what_changes": "the number of Cl ligands, n", "about": "These values are gathered from the members' own records, and the series may have further members that aren't given here. A pair of members is compared in the methods that have both. The methods disagree on it if two put it in opposite orders, each by more than any stated margin, and it's otherwise too close to tell if one is within that margin. Signs are counted likewise. A percentage is null where the mean size is within the margin. Agreement between methods doesn't show that they're right.", "quantities": [{"quantity": "the threshold at 0 K of dissociative ionisation, in eV", "methods_and_checks": ["A threshold is the least energy that an electron has to bring for the parts at rest, with no barrier or resonance calculated, and a negative one means that the step gives out energy. Single points in PySCF, in a triple-zeta basis with diffuse functions (quadruple zeta for CCSD(T)), on ωB97X-D3(BJ) structures, with a shared spin–orbit shift and, unless the value is vertical, zero-point energy. A member may never have been made. Each ion has the lowest form that any start reached. Other isomers weren't searched for, and may lie lower. The check that follows covers only the members that are marked as within it. On 16 measured thresholds of dissociative ionisation (of halomethanes, three hydrides and three carbonyls), ωB97M-V is off by a mean of 0.25 eV (2.1%), which passes the limit of 3% that was set beforehand, as do its trends."], "members": [{"member": "e⁻ + Al(NH3) → Al⁺ + NH3 + 2 e⁻", "note": "Al(NH3) keeps 1 imaginary mode, of up to 103i cm⁻¹, which pushing the atoms that way didn't remove.", "ωB97M-V": 6.11, "PBE0-D3(BJ)": 6.66, "r²SCAN-D4": 6.72, "B2GP-PLYP-D3(BJ)": 6.35, "CCSD(T)": 6.45}, {"member": "e⁻ + AlCl(NH3) → AlCl⁺ + NH3 + 2 e⁻", "ωB97M-V": 9.71, "PBE0-D3(BJ)": 9.64, "r²SCAN-D4": 9.48, "B2GP-PLYP-D3(BJ)": 9.56, "CCSD(T)": 9.68}, {"member": "e⁻ + AlCl2(NH3) → AlCl2⁺ + NH3 + 2 e⁻", "ωB97M-V": 8.85, "PBE0-D3(BJ)": 9.13, "r²SCAN-D4": 9.16, "B2GP-PLYP-D3(BJ)": 8.96, "CCSD(T)": 9.0}, {"member": "e⁻ + AlCl3(NH3) → AlCl3⁺ + NH3 + 2 e⁻", "ωB97M-V": 12.95, "PBE0-D3(BJ)": 12.8, "r²SCAN-D4": 12.72, "B2GP-PLYP-D3(BJ)": 12.97, "CCSD(T)": 13.11}], "agreement": {"margin": 0.05, "all methods": {"on_each_member's_sign": {"agree": 4, "disagree": 0}, "on_each_pair's_order": {"agree": 6, "disagree": 0}}, "PBE0-D3(BJ) against ωB97M-V": {"on_each_member's_sign": {"agree": 4, "disagree": 0}, "on_each_pair's_order": {"agree": 6, "disagree": 0}, "mean_difference": 0.153, "mean_absolute_difference_as_percent_of_the_mean_size": 2.8, "mean_absolute_difference_in_changes_between_members_as_percent_of_their_mean_size": 11.5}, "r²SCAN-D4 against ωB97M-V": {"on_each_member's_sign": {"agree": 4, "disagree": 0}, "on_each_pair's_order": {"agree": 6, "disagree": 0}, "mean_difference": 0.115, "mean_absolute_difference_as_percent_of_the_mean_size": 3.7, "mean_absolute_difference_in_changes_between_members_as_percent_of_their_mean_size": 14.3}, "B2GP-PLYP-D3(BJ) against ωB97M-V": {"on_each_member's_sign": {"agree": 4, "disagree": 0}, "on_each_pair's_order": {"agree": 6, "disagree": 0}, "mean_difference": 0.055, "mean_absolute_difference_as_percent_of_the_mean_size": 1.4, "mean_absolute_difference_in_changes_between_members_as_percent_of_their_mean_size": 5.9}, "CCSD(T) against ωB97M-V": {"on_each_member's_sign": {"agree": 4, "disagree": 0}, "on_each_pair's_order": {"agree": 6, "disagree": 0}, "mean_difference": 0.155, "mean_absolute_difference_as_percent_of_the_mean_size": 1.8, "mean_absolute_difference_in_changes_between_members_as_percent_of_their_mean_size": 5.2}}}, {"quantity": "the threshold at 0 K of dissociative attachment, with the electron on what remains, in eV", "methods_and_checks": ["A threshold is the least energy that an electron has to bring for the parts at rest, with no barrier or resonance calculated, and a negative one means that the step gives out energy. Single points in PySCF, in a triple-zeta basis with diffuse functions (quadruple zeta for CCSD(T)), on ωB97X-D3(BJ) structures, with a shared spin–orbit shift and, unless the value is vertical, zero-point energy. A member may never have been made. Each ion has the lowest form that any start reached. Other isomers weren't searched for, and may lie lower. Thresholds of attachment aren't checked against measurements."], "members": [{"member": "e⁻ + Al(NH3) → Al⁻ + NH3", "note": "Al(NH3) keeps 1 imaginary mode, of up to 103i cm⁻¹, which pushing the atoms that way didn't remove.", "ωB97M-V": 0.13, "PBE0-D3(BJ)": 0.07, "r²SCAN-D4": -0.02, "B2GP-PLYP-D3(BJ)": 0.17, "CCSD(T)": 0.05}, {"member": "e⁻ + AlCl(NH3) → AlCl⁻ + NH3", "ωB97M-V": 0.41, "PBE0-D3(BJ)": 0.23, "r²SCAN-D4": 0.19, "B2GP-PLYP-D3(BJ)": 0.34, "CCSD(T)": 0.29}, {"member": "e⁻ + AlCl2(NH3) → AlCl2⁻ + NH3", "ωB97M-V": -1.31, "PBE0-D3(BJ)": -1.03, "r²SCAN-D4": -0.89, "B2GP-PLYP-D3(BJ)": -1.1, "CCSD(T)": -1.17}, {"member": "e⁻ + AlCl3(NH3) → AlCl3⁻ + NH3", "ωB97M-V": 0.33, "PBE0-D3(BJ)": 0.15, "r²SCAN-D4": 0.13, "B2GP-PLYP-D3(BJ)": 0.26, "CCSD(T)": 0.25}], "agreement": {"margin": 0.05, "all methods": {"on_each_member's_sign": {"agree": 3, "disagree": 0, "too_close_to_tell": 1}, "on_each_pair's_order": {"agree": 5, "disagree": 0, "too_close_to_tell": 1}}, "PBE0-D3(BJ) against ωB97M-V": {"on_each_member's_sign": {"agree": 4, "disagree": 0}, "on_each_pair's_order": {"agree": 6, "disagree": 0}, "mean_difference": -0.035, "mean_absolute_difference_as_percent_of_the_mean_size": 32.1, "mean_absolute_difference_in_changes_between_members_as_percent_of_their_mean_size": 28.0}, "r²SCAN-D4 against ωB97M-V": {"on_each_member's_sign": {"agree": 3, "disagree": 0, "too_close_to_tell": 1}, "on_each_pair's_order": {"agree": 6, "disagree": 0}, "mean_difference": -0.0375, "mean_absolute_difference_as_percent_of_the_mean_size": 45.4, "mean_absolute_difference_in_changes_between_members_as_percent_of_their_mean_size": 36.8}, "B2GP-PLYP-D3(BJ) against ωB97M-V": {"on_each_member's_sign": {"agree": 4, "disagree": 0}, "on_each_pair's_order": {"agree": 6, "disagree": 0}, "mean_difference": 0.0275, "mean_absolute_difference_as_percent_of_the_mean_size": 17.9, "mean_absolute_difference_in_changes_between_members_as_percent_of_their_mean_size": 17.7}, "CCSD(T) against ωB97M-V": {"on_each_member's_sign": {"agree": 3, "disagree": 0, "too_close_to_tell": 1}, "on_each_pair's_order": {"agree": 5, "disagree": 0, "too_close_to_tell": 1}, "mean_difference": -0.035, "mean_absolute_difference_as_percent_of_the_mean_size": 19.3, "mean_absolute_difference_in_changes_between_members_as_percent_of_their_mean_size": 14.6}}}]}